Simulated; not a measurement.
{"material": "P4₂/mnm MoO₂(100) on P6₃/mmc ZrNi₃(10-11)", "family": "joints between two conductors", "design": {"substrate": "ZrNi3", "film": "MoO2 P4_2/mnm", "fit": 1}, "method": "One abrupt interface between two stoichiometric slabs in vacuum, at 0 K, with the film strained to the substrate. Indices are on the axes of each space group's standard setting. Each crystal was relaxed beforehand in r²SCAN+rVV10 in VASP. The learned potential PET-MAD ranked its faces and endings, and with D3 chose the arrangement, and but for magnetic metals and some other magnets set the film's thinning and inner displacements and each slab's far face, which DFT holds as they are. r²SCAN+rVV10 in our DFT code (PAW, 480 eV, dipole correction) relaxed up to 6 Å on each side of the interface, and the same atoms of each slab alone, for up to three pairs of endings. The values are those of the pair with the highest work of separation less the cost of its two cuts, which is the potential's less what the bare slabs gain in DFT.", "check_against_measurements": {"summary": "The works were compared with published values for 30 pairs. The 6 pairs of solid elements, whose values rest on estimated surface energies, were 0.27 J/m² off (root mean square), but the 24 of a metal on a carbide, nitride or boride, mostly measured as liquid drops and then raised by 28% (the median by which the solid metals' calculated surface energies exceed their liquids' measured surface tensions), were 1.3 J/m² too high on average, and their differences hardly beat predicting none (1.15 against 1.26 J/m²). The work functions of 41 faces, nearly all of elements, were 0.31 eV off, and 0.11 eV too low on average. Works between other compounds, and the distance, are unchecked. About a fifth of the library was added after this comparison: most of its magnets, ordered alloys and semimetals, every crystal of over 24 atoms, and those with Pr, Nd or a noble gas.", "properties": {"work of separation": {"bar": "missed, with an error in a change of 1.18 J/m², against a bar of 0.45 and 1.44 for predicting no change", "least_change_taken_as_resolved": "1.45 J/m²"}, "contact potential": {"bar": "missed, with an error in a change of 0.41 eV, against a bar of 0.30 and 0.82 for predicting no change", "least_change_taken_as_resolved": "0.45 eV"}}}, "warnings": ["MoO₂ is taken to have no magnetic order, and so has no spin here, whether or not r²SCAN would give it a moment.", "Nothing tests how far the two crystals would react in time, or whether this interface could be grown. Other faces, endings or oxygen contents can give very different values."], "caution": "Some of these results are doubtful; see the notes after them.", "substrate": {"formula": "ZrNi3", "space_group": "P6_3/mmc", "lattice_lengths_A": [5.248, 5.248, 4.263], "face": "(10-11)", "cells_in_the_ending": 1, "outer_planes_before_relaxing": "Ni₂, ZrNi at 1.0 Å, ZrNi at 1.5 Å, Ni₂ at 2.5 Å", "on_the_relaxed_bare_face": "each element's outermost atom lies at a depth of 0.0 Å for Ni and 0.8 Å for Zr", "bare_work_function_eV": 4.42}, "film": {"formula": "MoO2", "space_group": "P4_2/mnm", "lattice_lengths_A": [4.912, 4.912, 2.706], "face": "(100)", "cells_in_the_ending": 1, "outer_planes_before_relaxing": "O, Mo at 1.1 Å, O at 2.1 Å, O at 2.5 Å", "on_the_relaxed_bare_face": "each element's outermost atom lies at a depth of 0.0 Å for O and 1.3 Å for Mo", "note": "The lattice lengths are the unstrained crystal's, and the bare levels the strained film's.", "bare_work_function_eV": 6.34}, "fit": "8 cells of MoO₂(100) on 3 of ZrNi₃(10-11), with [001] along [1-210], in 98.1 Å² and 216 atoms; the film is strained by −3.0% and −4.9% in the plane and +4.5% along its normal", "values": {"work_of_separation_J_per_m2": 2.93, "shortest_distance_across_A": 1.87, "contact_potential_eV": 1.92}, "standard_errors": {}, "definitions": {"work_of_separation_J_per_m2": "The energy to part the interface into two relaxed slabs, with the film still strained.", "shortest_distance_across_A": "The shortest distance between an atom of the substrate and one of the film.", "contact_potential_eV": "The film's work function less the substrate's, on the bare faces that join."}, "search": ["the learned potential PET-MAD, with D3's dispersion, relaxed 48 placings of 3 pairs of endings, and has a work of separation of 2.74 J/m² for this one", "ZrNi₃ ends, before relaxing and in one cell of its face, in Ni₂, ZrNi at 1.0 Å, ZrNi at 1.5 Å, Ni₂ at 2.5 Å", "MoO₂ ends, before relaxing and in one cell of its face, in O, Mo at 1.1 Å, O at 2.1 Å, O at 2.5 Å"], "other_endings": ["in the same DFT with ZrNi₃ ending in ZrNi, ZrNi at 0.5 Å, Ni₂ at 1.5 Å, Ni₂ at 2.1 Å, which ranks 0.24 J/m² behind: contact potential +2.48 eV and work of separation 2.82 J/m², with a bare work function of 3.86 eV for ZrNi₃ and O–Ni nearest across (its joined cell's furthest atom, of O, moved 2.30 Å; less sure, for a rearranged joined cell and the start of a reaction or of mixing)", "in the same DFT with ZrNi₃ ending in Ni₂, Ni₂ at 0.6 Å, ZrNi at 1.6 Å, ZrNi at 2.1 Å, which ranks 0.33 J/m² behind: contact potential +1.66 eV and work of separation 2.72 J/m², with a bare work function of 4.68 eV for ZrNi₃ and O–Ni nearest across (its joined cell's furthest atom, of Ni, moved 1.39 Å; less sure, for a rearranged joined cell)"], "bonding": "shortest distance across 1.87 Å (O–Ni, the film's atom first); contacts within 1.17 times their covalent radii and 0.7 Å of both atoms' shortest: O–Ni 7.1 per nm² at 1.87–2.14 Å, O–Zr 12.2 per nm² at 2.16–2.28 Å, Mo–Ni 14.3 per nm² at 2.49–2.88 Å, Mo–Zr 2.0 per nm² at 2.73–3.16 Å", "structure": {"cell_A": [[5.248, 0.0, 0.0], [-2.624, 18.695, 0.0], [0.0, 0.0, 38.4]], "symbols": "Ni Ni Zr Ni Ni Zr Ni Ni Ni Ni Zr Ni Ni Zr Ni Ni Ni Ni Zr Ni Ni Zr Ni Ni Ni Ni Zr Ni Ni Zr Ni Ni Ni Ni Zr Ni Ni Zr Ni Ni Ni Ni Zr Ni Ni Zr Ni Ni Ni Ni Zr Ni Ni Zr Ni Ni Ni Ni Zr Ni Ni Zr Ni Ni Ni Ni Zr Ni Ni Zr Ni Ni Ni Ni Zr Ni Ni Zr Ni Ni Ni Ni Zr Ni Ni Zr Ni Ni Ni Ni Zr Ni Ni Zr Ni Ni O Mo O O Mo O O Mo O O Mo O O Mo O O Mo O O Mo O O Mo O O Mo O O Mo O O Mo O O Mo O O Mo O O Mo O O Mo O O Mo O O Mo O O Mo O O Mo O O Mo O O Mo O O Mo O O Mo O O Mo O O Mo O O Mo O O Mo O O Mo O O Mo O O Mo O O Mo O O Mo O O Mo O O Mo O O Mo O O Mo O O Mo O O Mo O O Mo O O Mo O", "substrate_atoms": 96, "positions_from_the_learned_potential_A": [[-1.37, 13.65, 6.76], [1.38, 13.65, 6.76], [2.63, 17.83, 7.61], [0.0, 18.08, 7.8], [2.63, 15.26, 8.14], [0.0, 15.41, 8.03], [1.34, 13.34, 9.17], [-1.33, 13.34, 9.17], [1.24, 17.04, 9.7], [-1.23, 17.04, 9.7], [2.63, 15.0, 10.73], [0.0, 15.08, 10.74], [0.0, 18.59, 11.15], [2.62, 18.67, 11.24], [-1.22, 16.62, 12.22], [1.22, 16.62, 12.22], [1.22, 14.14, 12.81], [-1.22, 14.14, 12.81], [0.0, 18.35, 13.73], [2.62, 18.41, 13.87], [-0.0, 15.68, 14.32], [2.62, 15.77, 14.28], [-1.23, 13.75, 15.4], [1.19, 13.75, 15.39], [-1.26, 17.4, 15.74], [1.24, 17.41, 15.75], [-0.05, 14.89, 17.71], [2.57, 15.51, 16.75], [-0.02, 12.4, 17.14], [2.6, 12.97, 17.46], [1.32, 17.07, 18.05], [-1.43, 17.06, 18.01], [3.88, 1.19, 6.76], [1.38, 1.19, 6.76], [2.63, 5.37, 7.61], [0.0, 5.61, 7.8], [2.63, 2.79, 8.14], [0.0, 2.95, 8.03], [1.34, 0.87, 9.17], [3.92, 0.87, 9.17], [1.24, 4.58, 9.7], [4.02, 4.58, 9.7], [2.63, 2.54, 10.73], [0.0, 2.62, 10.74], [0.0, 6.13, 11.15], [2.62, 6.2, 11.24], [4.02, 4.16, 12.22], [1.22, 4.16, 12.22], [1.22, 1.67, 12.81], [4.02, 1.67, 12.81], [0.01, 5.88, 13.75], [2.63, 5.93, 13.86], [0.01, 3.2, 14.29], [2.63, 3.25, 14.42], [4.0, 1.22, 15.33], [1.25, 1.22, 15.34], [3.93, 5.02, 15.78], [1.38, 4.99, 15.84], [0.02, 3.02, 16.97], [2.77, 4.06, 17.67], [-0.02, 0.2, 17.03], [2.61, 0.86, 17.81], [1.32, 5.56, 19.3], [3.93, 5.5, 19.33], [1.25, 7.42, 6.76], [4.0, 7.42, 6.76], [0.0, 11.6, 7.61], [2.63, 11.84, 7.8], [0.0, 9.03, 8.14], [2.63, 9.18, 8.03], [3.96, 7.1, 9.17], [1.29, 7.11, 9.17], [-1.39, 10.81, 9.7], [1.39, 10.81, 9.7], [0.0, 8.77, 10.73], [2.62, 8.85, 10.74], [2.63, 12.36, 11.15], [0.0, 12.43, 11.24], [1.4, 10.39, 12.22], [-1.4, 10.39, 12.22], [3.85, 7.9, 12.81], [1.4, 7.9, 12.81], [2.62, 12.12, 13.81], [-0.01, 12.19, 13.95], [2.62, 9.45, 14.3], [-0.0, 9.54, 14.29], [1.41, 7.47, 15.33], [3.84, 7.48, 15.34], [1.35, 11.09, 15.86], [-1.39, 11.09, 15.86], [2.6, 8.99, 17.17], [-0.02, 9.23, 16.76], [2.63, 6.4, 17.35], [-0.0, 6.57, 17.36], [-1.25, 10.88, 18.44], [1.18, 10.81, 18.4], [1.25, 7.6, 31.64], [2.57, 7.85, 30.28], [1.26, 4.37, 29.44], [2.57, 6.63, 28.89], [1.26, 5.53, 27.76], [2.57, 4.42, 26.74], [1.26, 6.77, 26.32], [2.57, 7.85, 25.22], [1.27, 4.31, 24.22], [2.57, 6.66, 23.73], [1.36, 5.5, 22.7], [2.57, 4.33, 21.67], [1.29, 6.63, 20.99], [2.7, 7.72, 19.93], [1.22, 2.48, 18.65], [1.25, 2.93, 31.64], [2.57, 3.18, 30.28], [-1.37, 18.39, 29.44], [2.57, 1.95, 28.89], [1.26, 0.86, 27.76], [-0.05, 18.44, 26.74], [1.26, 2.09, 26.32], [2.57, 3.17, 25.22], [-1.35, 18.34, 24.2], [2.58, 2.02, 23.73], [1.36, 0.88, 22.7], [-0.07, 18.4, 21.67], [1.26, 2.15, 21.15], [2.55, 3.26, 20.06], [-1.34, 18.6, 19.19], [-1.37, 16.95, 31.64], [-0.06, 17.2, 30.28], [-1.37, 13.72, 29.44], [-0.05, 15.98, 28.89], [-1.37, 14.88, 27.76], [-0.05, 13.77, 26.74], [-1.37, 16.12, 26.32], [-0.05, 17.19, 25.22], [-1.37, 13.63, 24.2], [-0.06, 15.93, 23.67], [-1.47, 14.82, 22.69], [-0.05, 13.79, 21.64], [-1.41, 16.06, 21.16], [-0.16, 17.2, 20.15], [-1.35, 13.8, 19.1], [-1.37, 12.28, 31.64], [-0.06, 12.52, 30.28], [3.88, 9.05, 29.44], [-0.05, 11.3, 28.89], [-1.37, 10.2, 27.76], [-0.05, 9.1, 26.74], [-1.37, 11.44, 26.32], [-0.05, 12.52, 25.22], [3.88, 8.96, 24.17], [-0.05, 11.24, 23.66], [3.78, 10.17, 22.63], [-0.06, 9.06, 21.64], [-1.36, 11.43, 21.07], [0.04, 12.51, 19.97], [3.89, 9.05, 18.98], [3.88, 7.6, 31.64], [-0.06, 7.85, 30.28], [3.88, 4.37, 29.44], [-0.05, 6.63, 28.89], [3.88, 5.53, 27.76], [-0.05, 4.42, 26.74], [3.88, 6.77, 26.32], [-0.05, 7.85, 25.22], [3.88, 4.32, 24.24], [-0.05, 6.6, 23.65], [3.78, 5.48, 22.73], [-0.05, 4.39, 21.75], [3.91, 6.57, 21.07], [-0.12, 7.84, 20.12], [3.82, 2.54, 18.55], [3.88, 2.93, 31.64], [-0.06, 3.18, 30.28], [1.26, 18.39, 29.44], [-0.05, 1.95, 28.89], [3.88, 0.86, 27.76], [2.57, 18.44, 26.74], [3.88, 2.09, 26.32], [-0.05, 3.17, 25.22], [1.24, 18.33, 24.19], [-0.06, 1.94, 23.68], [3.78, 0.87, 22.69], [2.59, 18.52, 21.71], [3.87, 2.13, 21.11], [-0.07, 3.24, 20.12], [1.2, 18.52, 19.29], [1.25, 16.95, 31.64], [2.57, 17.2, 30.28], [1.26, 13.72, 29.44], [2.57, 15.98, 28.89], [1.26, 14.88, 27.76], [2.57, 13.77, 26.74], [1.26, 16.12, 26.32], [2.57, 17.19, 25.22], [1.26, 13.64, 24.18], [2.57, 15.99, 23.74], [1.35, 14.85, 22.67], [2.55, 13.7, 21.63], [1.28, 16.14, 21.1], [2.64, 17.3, 20.21], [1.3, 13.88, 19.09], [1.25, 12.28, 31.64], [2.57, 12.52, 30.28], [1.26, 9.05, 29.44], [2.57, 11.3, 28.89], [1.26, 10.2, 27.76], [2.57, 9.1, 26.74], [1.26, 11.44, 26.32], [2.57, 12.52, 25.22], [1.26, 8.96, 24.18], [2.57, 11.3, 23.72], [1.36, 10.13, 22.65], [2.58, 8.97, 21.56], [1.23, 11.38, 21.14], [2.49, 12.52, 20.13], [1.31, 8.94, 19.03]], "relaxed_positions_A": [[-1.37, 13.65, 6.76], [1.38, 13.65, 6.76], [2.63, 17.83, 7.61], [0.0, 18.08, 7.8], [2.63, 15.26, 8.14], [0.0, 15.41, 8.03], [1.34, 13.34, 9.17], [-1.33, 13.34, 9.17], [1.24, 17.04, 9.7], [-1.23, 17.04, 9.7], [2.63, 15.0, 10.73], [0.0, 15.08, 10.74], [0.0, 18.59, 11.15], [2.62, 18.67, 11.24], [-1.22, 16.62, 12.22], [1.22, 16.62, 12.22], [1.22, 14.14, 12.81], [-1.22, 14.14, 12.81], [-0.0, 18.35, 13.76], [2.62, 18.39, 13.86], [-0.01, 15.68, 14.33], [2.61, 15.75, 14.25], [-1.21, 13.77, 15.41], [1.18, 13.76, 15.41], [-1.27, 17.39, 15.74], [1.23, 17.4, 15.78], [-0.03, 14.91, 17.72], [2.6, 15.52, 16.76], [-0.02, 12.43, 17.15], [2.61, 13.0, 17.46], [1.35, 17.1, 18.07], [-1.38, 17.11, 18.02], [3.88, 1.19, 6.76], [1.38, 1.19, 6.76], [2.63, 5.37, 7.61], [0.0, 5.61, 7.8], [2.63, 2.79, 8.14], [0.0, 2.95, 8.03], [1.34, 0.87, 9.17], [3.92, 0.87, 9.17], [1.24, 4.58, 9.7], [4.02, 4.58, 9.7], [2.63, 2.54, 10.73], [0.0, 2.62, 10.74], [0.0, 6.13, 11.15], [2.62, 6.2, 11.24], [4.02, 4.16, 12.22], [1.22, 4.16, 12.22], [1.22, 1.67, 12.81], [4.02, 1.67, 12.81], [-0.02, 5.88, 13.75], [2.62, 5.92, 13.85], [-0.01, 3.21, 14.29], [2.62, 3.22, 14.43], [4.03, 1.23, 15.33], [1.22, 1.24, 15.33], [3.86, 4.98, 15.83], [1.33, 5.01, 15.76], [-0.04, 3.02, 16.98], [2.45, 4.09, 17.68], [-0.01, 0.23, 17.06], [2.66, 0.89, 17.8], [1.35, 5.63, 19.37], [3.95, 5.52, 19.3], [1.25, 7.42, 6.76], [4.0, 7.42, 6.76], [0.0, 11.6, 7.61], [2.63, 11.84, 7.8], [0.0, 9.03, 8.14], [2.63, 9.18, 8.03], [3.96, 7.1, 9.17], [1.29, 7.11, 9.17], [-1.39, 10.81, 9.7], [1.39, 10.81, 9.7], [0.0, 8.77, 10.73], [2.62, 8.85, 10.74], [2.63, 12.36, 11.15], [0.0, 12.43, 11.24], [1.4, 10.39, 12.22], [-1.4, 10.39, 12.22], [3.85, 7.9, 12.81], [1.4, 7.9, 12.81], [2.62, 12.12, 13.83], [-0.01, 12.19, 13.94], [2.62, 9.44, 14.31], [-0.0, 9.53, 14.29], [1.41, 7.47, 15.34], [3.84, 7.47, 15.36], [1.34, 11.11, 15.87], [-1.38, 11.1, 15.88], [2.59, 8.99, 17.17], [-0.03, 9.22, 16.77], [2.64, 6.41, 17.39], [0.03, 6.48, 17.33], [-1.26, 10.92, 18.43], [1.21, 10.84, 18.39], [1.3, 7.61, 31.65], [2.62, 7.86, 30.29], [1.3, 4.38, 29.45], [2.62, 6.64, 28.9], [1.3, 5.54, 27.77], [2.62, 4.43, 26.75], [1.31, 6.78, 26.33], [2.62, 7.86, 25.23], [1.32, 4.31, 24.21], [2.62, 6.66, 23.75], [1.4, 5.51, 22.7], [2.63, 4.36, 21.66], [1.33, 6.71, 21.04], [2.76, 7.73, 19.94], [1.4, 2.58, 18.61], [1.3, 2.94, 31.65], [2.62, 3.18, 30.29], [-1.32, 18.4, 29.45], [2.62, 1.96, 28.9], [1.3, 0.87, 27.77], [-0.01, 18.45, 26.75], [1.31, 2.1, 26.33], [2.62, 3.18, 25.23], [-1.3, 18.32, 24.2], [2.63, 2.0, 23.76], [1.42, 0.88, 22.7], [-0.01, 18.38, 21.68], [1.36, 2.15, 21.16], [2.67, 3.25, 20.08], [-1.3, 18.61, 19.19], [-1.32, 16.96, 31.65], [-0.01, 17.21, 30.29], [-1.32, 13.73, 29.45], [-0.01, 15.98, 28.9], [-1.32, 14.89, 27.77], [-0.01, 13.78, 26.75], [-1.32, 16.12, 26.33], [-0.01, 17.2, 25.23], [-1.33, 13.63, 24.21], [-0.01, 15.93, 23.68], [-1.42, 14.82, 22.69], [0.0, 13.78, 21.65], [-1.36, 16.06, 21.17], [-0.12, 17.21, 20.17], [-1.31, 13.81, 19.11], [-1.32, 12.29, 31.65], [-0.01, 12.53, 30.29], [3.93, 9.05, 29.45], [-0.01, 11.31, 28.9], [-1.32, 10.21, 27.77], [-0.01, 9.1, 26.75], [-1.32, 11.45, 26.33], [-0.01, 12.53, 25.23], [3.92, 8.97, 24.2], [-0.01, 11.25, 23.69], [3.82, 10.18, 22.64], [-0.03, 9.06, 21.69], [-1.35, 11.44, 21.12], [0.07, 12.51, 19.98], [3.93, 9.06, 18.98], [3.93, 7.61, 31.65], [-0.01, 7.86, 30.29], [3.93, 4.38, 29.45], [-0.01, 6.64, 28.9], [3.93, 5.54, 27.77], [-0.01, 4.43, 26.75], [3.93, 6.78, 26.33], [-0.01, 7.86, 25.23], [3.93, 4.31, 24.24], [0.0, 6.6, 23.68], [3.84, 5.49, 22.71], [0.01, 4.41, 21.75], [3.95, 6.64, 21.12], [-0.09, 7.93, 20.13], [4.01, 2.44, 18.68], [3.93, 2.94, 31.65], [-0.01, 3.18, 30.29], [1.3, 18.4, 29.45], [-0.01, 1.96, 28.9], [3.93, 0.87, 27.77], [2.62, 18.45, 26.75], [3.93, 2.1, 26.33], [-0.01, 3.18, 25.23], [1.29, 18.32, 24.19], [0.0, 1.93, 23.7], [3.84, 0.88, 22.69], [2.64, 18.53, 21.7], [3.94, 2.17, 21.18], [0.03, 3.21, 20.12], [1.24, 18.5, 19.31], [1.3, 16.96, 31.65], [2.62, 17.21, 30.29], [1.3, 13.73, 29.45], [2.62, 15.98, 28.9], [1.3, 14.89, 27.77], [2.62, 13.78, 26.75], [1.31, 16.12, 26.33], [2.62, 17.2, 25.23], [1.31, 13.64, 24.2], [2.62, 15.98, 23.76], [1.39, 14.86, 22.66], [2.6, 13.71, 21.63], [1.33, 16.14, 21.13], [2.69, 17.29, 20.21], [1.32, 13.87, 19.08], [1.3, 12.29, 31.65], [2.62, 12.53, 30.29], [1.3, 9.05, 29.45], [2.62, 11.31, 28.9], [1.3, 10.21, 27.77], [2.62, 9.1, 26.75], [1.31, 11.45, 26.33], [2.62, 12.53, 25.23], [1.32, 8.96, 24.2], [2.61, 11.32, 23.74], [1.41, 10.15, 22.66], [2.62, 8.98, 21.61], [1.28, 11.35, 21.14], [2.52, 12.49, 20.15], [1.34, 8.96, 19.08]], "largest_force_eV_per_A": 0.069}, "notes_on_the_results": {"warnings": ["The joined cell has rearranged, moving an atom of Ni in ZrNi₃ by 1.4 Å and an atom of O in MoO₂ by 1.8 Å, and another search could end elsewhere."]}, "run_times": ["structure search with the learned potential PET-MAD and D3 (216 atoms): 792 s on 16 vCPUs (AMD EPYC).", "r²SCAN+rVV10 relaxation of a slab in our DFT code, 7 runs (96 to 216 atoms): 201 to 2,282 s each on 16 vCPUs (AMD EPYC, Intel Xeon).", "r²SCAN+rVV10 single point of a slab in our DFT code, 3 runs (216 atoms): 286 to 711 s each on 60 vCPUs (AMD EPYC, Intel Xeon).", "r²SCAN+rVV10 single point of a slab in our DFT code, 4 runs (96 to 120 atoms): 125 to 279 s each on 16 vCPUs (AMD EPYC, Intel Xeon)."]}